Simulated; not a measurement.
{"material": "amorphous SiO₂/largely crystalline HfO₂ with an oxide layer of 75% Dy and 25% Ge", "family": "dipole layers between amorphous silica and largely crystalline hafnia", "design": {"dopant": "Ge", "codopant": "Dy", "share": 75}, "added_cations_1e14_per_cm2": {"Dy": 5.44, "Ge": 1.81}, "method": "Learned potentials made this structure. NEP89 quenched the two films, and PET-MAD relaxed them, and then, with every mass set to 25 u, melted the middle of the stack at 5000 K, held it at 3200 K for 4.5 ps, cooled it to 1400 K in 9 ps and then to 100 K, and relaxed it. r²SCAN in our DFT code at 500 eV (PAW, Γ point, dipole correction) then relaxed it for up to 12 steps, towards 0.12 eV/Å. Atoms tagged 0 stayed where the potentials put them, and those tagged 2 moved as one body. The undoped stacks' and crystalline oxides' values were calculated beforehand in our DFT code, with the same PAW files. A threshold shift is the vacuum step of a blank, which is the same stack with a layer of HfO₂, less this stack's. The learned potential is poor for open 4f shells, so it melted Y in place of Dy, and only the DFT relaxation tells the two apart. There Dy is trivalent, with its 4f electrons held in the core, so their levels are left out of the gap.", "check_against_measurements": "This method missed its check: for six elements, differences between mean shifts were 0.32 V off, where 0.25 was allowed and predicting no change gives 0.44. That supports a large change's direction, and not its size. The other quantities are unchecked. Measured with Dy alone, in other stacks: about −0.25 V from a 1 nm cap, of which an unknown share reached the interface (Van Elshocht et al., Journal of Vacuum Science and Technology B 27, 209, 2009). No measured shift was compared for Ge.", "limits": "There is no silicon channel, gate metal or fixed charge, and the layer was put at the interface by hand. The potentials have no explicit long-range electrostatics. PET-MAD's energies favour large dipoles more than r²SCAN's do, so it probably exaggerates differences between layers. The slab's free faces can set its gap. The melt's height is fixed by an assumed volume for each oxide, which the added thickness mostly repeats.", "note": "This is one small glass. Its step scatters from glass to glass by 0.6 to 1.2 V, depending on the layer, so only the mean of many is a prediction. A state's shares are as our DFT code divides it among the atoms, and another division would give other shares.", "caution": "Some of these results are doubtful; see the notes after them.", "zero_of_the_shifts": "The blank only adds HfO₂ to HfO₂, which should shift nothing, yet its vacuum step lies 0.26 ± 0.05 V from that of the stack with no layer, for an unknown cause. So the zero of these shifts is unsure by about that much, and those from the blank were mostly more negative than the measured ones.", "threshold_shift_of_all_cells_V": {"mean": -0.312, "standard_error": 0.073, "cells": 125, "mean_from_the_stack_with_no_layer": -0.043}, "r2SCAN": {"vacuum_step_hafnia_less_silica_eV": -0.209, "slab_gap_eV": 3.997, "highest_filled_state_shares": {"O": 0.96, "Si": 0.0, "Hf": 0.04, "Dy": 0.0, "Ge": 0.0}, "lowest_empty_state_shares": {"O": 0.59, "Si": 0.08, "Hf": 0.2, "Dy": 0.11, "Ge": 0.02}, "threshold_shift_V": -1.471, "largest_force_left_eV_per_angstrom": 0.239, "dopants": {"Dy": {"effective_coordination_number": 5.08, "oxygen_bond_angstrom": 2.261, "share_of_its_oxygens_on_Si": 0.42, "share_of_its_oxygens_on_Hf": 0.58}, "Ge": {"effective_coordination_number": 3.99, "oxygen_bond_angstrom": 1.747, "share_of_its_oxygens_on_Si": 0.38, "share_of_its_oxygens_on_Hf": 0.5}}, "Si_O_Si_bridges": 39, "oxygens_on_one_Si": 18, "O_O_bonds": 0}, "structure_from_the_learned_potentials": {"cell_angstrom": [10.5, 10.5, 29.0], "elements": "O O Si O O Si O Si Si O O O Si O O O O O O O O O O Si O O O O O Si Si O Si Si O O O O Si O O O O Si Si O Si Si Si O O Si Si O Si O O O Si O O O Si O Si O O Si O O O Si O O Hf O O O Hf O Hf O O O O O O Hf O O Hf O O O O O Hf O Hf O Hf O Hf O Hf Hf O Hf Hf Hf O Hf O O Hf O O Hf O Hf O Hf O O O O O O O O Hf Hf O Hf O O O O Hf O Hf O O O O O Dy O O O O O O Dy Dy Ge O Dy Ge O Dy O Dy O O", "tags": "101110010000011110111100011001100101111000100010100000101101001000011010121221211211122112111121122211222212222121212122112212211112111222211212111111111111111111111", "positions_angstrom": [[6.492, 7.528, 11.13], [4.267, 9.809, 8.63], [4.518, 2.353, 13.01], [9.439, 5.293, 13.332], [3.865, 1.744, 14.392], [1.011, 0.326, 6.583], [6.202, 9.382, 6.709], [8.102, 10.479, 11.998], [4.406, 6.244, 7.051], [1.91, 1.123, 5.481], [3.037, 5.492, 7.442], [6.726, 3.792, 5.022], [10.164, 8.204, 6.47], [0.948, 6.32, 9.938], [9.336, 0.04, 13.012], [3.786, 3.718, 12.627], [8.656, 3.977, 11.051], [7.624, 4.59, 7.44], [2.715, 8.08, 9.471], [7.507, 0.653, 18.217], [4.542, 6.308, 13.169], [2.397, 0.038, 10.378], [8.337, 10.475, 7.7], [10.288, 6.881, 9.011], [7.386, 8.302, 8.748], [1.962, 4.016, 9.235], [8.292, 9.437, 10.827], [5.408, 3.419, 7.303], [9.9, 5.67, 8.005], [3.218, 10.438, 11.756], [5.23, 2.394, 16.607], [10.489, 1.35, 7.288], [3.357, 1.663, 6.008], [1.566, 4.96, 10.495], [8.288, 2.269, 6.368], [0.666, 4.176, 11.577], [2.847, 5.612, 11.354], [1.594, 0.582, 15.624], [7.779, 8.004, 10.276], [9.252, 4.658, 5.518], [2.946, 2.609, 7.289], [0.332, 9.541, 5.857], [4.09, 9.055, 11.877], [2.288, 4.052, 7.617], [7.985, 3.82, 6.05], [8.599, 2.178, 9.004], [7.86, 2.798, 10.295], [4.647, 9.438, 7.089], [2.697, 9.623, 9.069], [0.233, 6.815, 5.835], [1.908, 10.267, 7.807], [6.268, 4.406, 8.293], [8.918, 1.454, 7.606], [4.84, 5.424, 5.686], [4.094, 0.635, 18.772], [10.433, 8.205, 8.084], [6.05, 2.763, 13.199], [6.531, 3.633, 9.704], [7.622, 9.087, 7.363], [9.086, 7.06, 10.121], [4.16, 0.255, 6.236], [5.475, 5.844, 8.26], [9.71, 4.041, 12.302], [4.175, 7.852, 6.842], [10.364, 5.351, 6.473], [8.543, 8.26, 6.31], [1.026, 4.237, 6.616], [3.305, 5.23, 12.956], [2.182, 10.445, 13.026], [4.233, 2.712, 5.092], [7.74, 1.524, 11.365], [5.255, 3.833, 5.707], [10.276, 4.694, 16.134], [6.734, 0.847, 23.918], [6.925, 2.484, 19.762], [6.737, 4.346, 23.928], [1.483, 0.845, 23.919], [1.088, 6.104, 18.037], [2.779, 9.587, 23.55], [3.634, 6.818, 19.097], [10.42, 7.882, 18.256], [9.504, 2.594, 22.159], [7.884, 0.834, 20.533], [3.98, 9.435, 14.998], [8.913, 6.38, 18.095], [9.176, 7.846, 23.971], [6.782, 6.093, 21.966], [8.084, 1.969, 16.912], [4.335, 1.211, 17.266], [6.779, 9.596, 21.961], [1.959, 6.083, 19.927], [0.199, 1.391, 20.323], [2.96, 4.337, 20.062], [5.822, 7.844, 20.352], [6.783, 2.603, 21.964], [7.944, 3.51, 15.291], [10.002, 4.642, 18.274], [1.531, 6.091, 21.966], [2.781, 2.59, 23.552], [6.735, 7.848, 23.92], [6.808, 9.538, 19.724], [5.823, 4.192, 20.262], [8.03, 9.593, 23.545], [4.251, 9.589, 22.159], [0.117, 0.844, 22.445], [8.031, 2.592, 23.549], [6.231, 2.899, 17.816], [8.031, 6.093, 23.551], [2.78, 6.088, 23.554], [0.116, 7.843, 22.445], [3.924, 7.84, 23.976], [7.716, 1.886, 13.86], [3.929, 4.339, 23.978], [8.634, 0.878, 15.347], [5.365, 7.841, 22.448], [0.428, 7.429, 20.184], [4.254, 6.091, 22.166], [9.43, 0.352, 19.26], [1.483, 7.84, 23.921], [0.12, 4.344, 22.449], [5.311, 0.81, 19.856], [5.396, 6.051, 19.552], [9.176, 0.841, 23.97], [9.502, 9.595, 22.153], [1.142, 3.408, 17.952], [3.924, 0.835, 23.972], [1.534, 2.6, 21.965], [5.975, 7.743, 15.52], [0.262, 4.493, 20.204], [6.168, 8.807, 17.925], [7.514, 7.564, 16.978], [5.37, 4.343, 22.453], [3.461, 9.696, 18.416], [1.633, 2.887, 19.865], [8.613, 3.147, 18.679], [4.256, 2.593, 22.165], [1.529, 9.591, 21.962], [9.179, 4.342, 23.972], [5.365, 0.841, 22.446], [8.604, 8.885, 19.227], [1.576, 0.042, 17.678], [1.486, 4.343, 23.927], [4.362, 3.669, 16.133], [9.504, 6.093, 22.162], [9.172, 8.569, 16.468], [9.425, 2.755, 13.209], [4.167, 8.148, 16.996], [0.552, 9.659, 19.081], [6.096, 6.078, 17.731], [4.226, 1.212, 11.883], [3.664, 6.254, 16.193], [2.708, 1.343, 19.179], [2.201, 5.164, 14.087], [5.523, 8.573, 13.569], [4.307, 7.269, 10.643], [2.953, 0.273, 14.584], [10.12, 0.949, 17.439], [10.135, 9.987, 15.063], [8.978, 4.929, 14.997], [1.341, 8.743, 16.87], [2.172, 4.749, 16.227], [7.802, 6.133, 15.431], [5.537, 5.479, 15.508], [6.837, 10.325, 13.046], [6.342, 1.68, 15.659]]}, "structure_after_r2SCAN": {"cell_angstrom": [10.5, 10.5, 29.0], "elements": "O O Si O O Si O Si Si O O O Si O O O O O O O O O O Si O O O O O Si Si O Si Si O O O O Si O O O O Si Si O Si Si Si O O Si Si O Si O O O Si O O O Si O Si O O Si O O O Si O O Hf O O O Hf O Hf O O O O O O Hf O O Hf O O O O O Hf O Hf O Hf O Hf O Hf Hf O Hf Hf Hf O Hf O O Hf O O Hf O Hf O Hf O O O O O O O O Hf Hf O Hf O O O O Hf O Hf O O O O O Dy O O O O O O Dy Dy Ge O Dy Ge O Dy O Dy O O", "tags": "101110010000011110111100011001100101111000100010100000101101001000011010121221211211122112111121122211222212222121212122112212211112111222211212111111111111111111111", "positions_angstrom": [[6.661, 7.89, 11.243], [4.267, 9.809, 8.63], [4.917, 2.944, 12.816], [9.65, 5.648, 13.087], [4.456, 2.153, 14.171], [1.011, 0.326, 6.583], [6.202, 9.382, 6.709], [8.492, 10.671, 11.918], [4.406, 6.244, 7.051], [1.91, 1.123, 5.481], [3.037, 5.492, 7.442], [6.726, 3.792, 5.022], [10.164, 8.204, 6.47], [1.077, 6.404, 9.784], [9.813, 0.15, 12.803], [4.258, 4.391, 12.78], [8.92, 4.174, 10.867], [7.624, 4.59, 7.44], [2.546, 8.513, 9.874], [7.966, 1.45, 18.034], [4.482, 7.105, 12.755], [2.645, 0.628, 10.215], [8.337, 10.475, 7.7], [10.288, 6.881, 9.011], [7.386, 8.302, 8.748], [2.051, 4.035, 9.23], [8.507, 9.655, 10.689], [5.408, 3.419, 7.303], [9.9, 5.67, 8.005], [3.539, 11.101, 11.563], [5.686, 2.929, 16.349], [10.489, 1.35, 7.288], [3.357, 1.663, 6.008], [1.78, 5.12, 10.405], [8.288, 2.269, 6.368], [0.936, 4.4, 11.557], [3.079, 5.839, 11.124], [2.054, 1.311, 15.42], [7.91, 8.199, 10.283], [9.252, 4.658, 5.518], [2.946, 2.609, 7.289], [0.332, 9.541, 5.857], [4.492, 9.78, 11.666], [2.288, 4.052, 7.617], [7.985, 3.82, 6.05], [8.599, 2.178, 9.004], [8.026, 2.969, 10.275], [4.647, 9.438, 7.089], [2.694, 9.91, 9.161], [0.233, 6.815, 5.835], [1.908, 10.267, 7.807], [6.268, 4.406, 8.293], [8.918, 1.454, 7.606], [4.84, 5.424, 5.686], [4.559, 1.282, 18.567], [10.433, 8.205, 8.084], [6.487, 3.214, 12.846], [6.631, 3.716, 9.723], [7.622, 9.087, 7.363], [9.145, 7.144, 10.15], [4.16, 0.255, 6.236], [5.475, 5.844, 8.26], [9.936, 4.322, 12.158], [4.175, 7.852, 6.842], [10.364, 5.351, 6.473], [8.543, 8.26, 6.31], [1.026, 4.237, 6.616], [3.49, 5.8, 12.78], [2.544, 11.056, 12.871], [4.233, 2.712, 5.092], [8.092, 1.733, 11.38], [5.255, 3.833, 5.707], [10.632, 5.227, 15.95], [7.326, 1.659, 23.698], [7.392, 3.262, 19.496], [7.329, 5.158, 23.708], [2.075, 1.657, 23.699], [1.501, 6.873, 17.789], [3.37, 10.399, 23.33], [4.035, 7.695, 18.891], [10.839, 8.666, 18.045], [10.096, 3.407, 21.939], [8.369, 1.65, 20.324], [4.295, 9.916, 14.841], [9.36, 7.113, 17.938], [9.768, 8.659, 23.751], [7.374, 6.905, 21.746], [8.652, 2.622, 16.652], [4.882, 1.721, 17.038], [7.371, 10.408, 21.741], [2.387, 6.892, 19.672], [0.783, 2.207, 20.082], [3.575, 5.211, 19.79], [6.274, 8.63, 20.136], [7.375, 3.415, 21.744], [8.266, 4.065, 15.083], [10.46, 5.391, 18.068], [2.123, 6.903, 21.746], [3.373, 3.402, 23.332], [7.327, 8.66, 23.7], [7.292, 10.308, 19.496], [6.347, 4.951, 20.054], [8.622, 10.405, 23.325], [4.843, 10.401, 21.939], [0.709, 1.656, 22.225], [8.623, 3.405, 23.329], [6.668, 3.664, 17.466], [8.623, 6.906, 23.332], [3.372, 6.9, 23.334], [0.708, 8.656, 22.226], [4.516, 8.653, 23.756], [7.992, 2.215, 13.691], [4.521, 5.151, 23.758], [9.15, 1.409, 15.161], [5.957, 8.653, 22.229], [0.922, 8.244, 19.974], [4.845, 6.903, 21.946], [9.927, 1.178, 19.107], [2.074, 8.652, 23.702], [0.712, 5.156, 22.229], [5.778, 1.524, 19.635], [5.694, 6.803, 19.521], [9.767, 1.653, 23.75], [10.094, 10.407, 21.933], [1.649, 4.173, 17.77], [4.515, 1.648, 23.752], [2.125, 3.412, 21.745], [6.345, 8.21, 15.394], [0.829, 5.275, 19.987], [6.642, 9.551, 17.69], [7.942, 8.244, 16.793], [5.962, 5.155, 22.233], [3.841, 10.378, 18.252], [2.237, 3.7, 19.655], [9.065, 3.915, 18.455], [4.848, 3.405, 21.945], [2.121, 10.404, 21.742], [9.771, 5.154, 23.752], [5.957, 1.653, 22.226], [9.088, 9.689, 19.022], [2.022, 0.824, 17.473], [2.078, 5.155, 23.707], [4.714, 4.131, 15.865], [10.095, 6.906, 21.942], [9.588, 9.227, 16.268], [9.715, 3.056, 13.088], [4.615, 8.766, 16.854], [1.001, 10.444, 18.859], [6.538, 6.818, 17.755], [4.421, 1.977, 11.6], [4.156, 6.764, 16.123], [3.244, 2.156, 18.871], [2.374, 5.793, 13.896], [5.796, 8.963, 13.423], [4.414, 7.806, 10.645], [3.378, 0.82, 14.406], [10.585, 1.783, 17.274], [10.66, 10.504, 14.839], [9.326, 5.452, 14.805], [1.693, 9.529, 16.63], [2.6, 5.346, 16.021], [8.238, 6.693, 15.342], [6.093, 5.884, 15.827], [7.271, 10.613, 13.031], [6.805, 2.176, 15.443]]}, "notes_on_the_results": {"known_limit": "Where our DFT code holds a lanthanide's 4f shell in the core, it uses pslibrary's PAW files with an added f projector. That projector was set by agreement with VASP, so a repeat in VASP isn't wholly independent. "}, "run_times": ["melt and quench of 2 cells with the learned potential PET-MAD, 64 runs (165 atoms): 2,456 to 5,057 s each on 4 vCPUs (AMD EPYC, Intel Xeon).", "r²SCAN relaxation in our DFT code, 128 runs (165 atoms): 150 to 1,393 s each on 16 vCPUs (AMD EPYC, Intel Xeon).", "HSE06 single point in our DFT code, 3 runs (165 atoms): 461 to 1,679 s each on 16 vCPUs (AMD EPYC, Intel Xeon)."]}